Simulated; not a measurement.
{"material": "Ti₃AlC₂ on AlN(000-1)", "family": "contacts to nitride semiconductors", "design": {"semiconductor": "AlN", "face": "(000-1)", "contact": "Ti3AlC2"}, "name": "Ti₃AlC₂ on AlN(000-1)", "semiconductor": "AlN", "semiconductor_face": "(000-1)", "contact": "Ti3AlC2", "contact_structure": "MAX phase", "contact_space_group": "P6_3/mmc", "spin": "none, so any magnetic order is left out", "terminating_element": null, "segregated_element": null, "method": "Periodic cells of alternating semiconductor and contact, each with two interfaces and its own orientation of the contact, which takes the strain. The learned potential PET-MAD chose each cell's endings and arrangement. Our DFT code then relaxed all but the semiconductor's middle in r²SCAN (PAW, 480 eV). A barrier joins r²SCAN's Fermi level to the bulk's HSE06 band edges through the electrostatic potential in that middle, with spin–orbit coupling in the valence edge. It is the named face's, and the interface energy is the mean of that face's and the opposite one's. The interface energy is against the bulk semiconductor and the strained contact, whose strain energy is the learned potential's, at the chemical potentials given, which are in the middle of any range that is left free, and against the pure element for any added atoms. That with no reservoir has each cell at the potentials that favour it least, of those that the two crystals allow. A relaxation has settled once its forces are under 0.12 eV/Å and the next step promises under 0.03 eV, or once they are under 0.35 eV/Å and two steps have gained under 0.03 eV.", "check_against_measurements": {"summary": "This method failed its comparison with measurements on such contacts. Against published electron barriers of 13 contacts on GaN and AlN, it was 1.16 eV off (root mean square), though studies of n-type and p-type layers differ by more than that among themselves. Within one study, the difference between two contacts was 1.00 eV off, which is worse than the 0.42 eV of predicting none. AlGaN₂, BN, most compounds and interface energies are unchecked. That comparison came before the search was made to favour stoichiometric faces, and a rerun of most of its cases was still worse than predicting none. The calculated gaps of GaN and AlN are 3.15 and 5.61 eV, against a measured 3.43 (Liu et al., MRS Proceedings) and 6.02 (Physical Review B 82, 075208, 2010). So these values are this method's, and aren't known to be a real contact's.", "properties": {}}, "notes": ["with one cell, the barrier is that of the arrangement found, and another search could give a different one", "on this polar face the barrier is rough, as the potential's slope in the semiconductor's middle is followed in a straight line to the face", "every interface is clean and at 0 K; the search lets the outer 3 to 4 Å of each crystal mix, which for a reactive metal can take up most or all of the contact, as that may be only 11 Å thick", "the search is short and can miss the lowest arrangement, and the barriers have no image lowering or band bending", "the k-mesh is shifted to leave out the zone's centre, so states at a band's very edge aren't sampled; a negative barrier means that the Fermi level lies in the band, and its size is rough", "VASP supplied the band edges' small steps from the k-mesh to the true extrema, and the spin–orbit shift", "in choosing the cells, any more or less N than a stoichiometric face has was priced at whichever end of the semiconductor's range of chemical potentials favours it least", "the search could add or remove outer atoms, so the element that meets the contact needn't be the one that usually ends this face"], "electron_barrier_eV": 0.3, "hole_barrier_eV": 5.31, "hse06_band_gap_eV": 5.61, "interface_energy_J_per_m2": 0.02, "interface_energy_with_no_reservoir_J_per_m2": 1.58, "values_are": "means over the cells", "cells_without_a_result": 0, "barrier_standard_error_eV": 0.27, "barrier_standard_error_is": "from the 0.27 eV by which such a contact's cells usually scatter", "chemical_potentials_against_the_elements_eV": {"Al": -1.63, "N": -1.63, "Ti": -0.66, "C": -0.99}, "cells": [{"contact_face": "(0001)", "contact_strains_percent": [1.2, 1.2], "area_angstrom2": 25.1, "formula": "C12Al30N27Ti18", "electron_barrier_eV": 0.3, "hole_barrier_eV": 5.31, "interface_energy_J_per_m2": 0.02, "rough_electron_barrier_at_the_opposite_face_eV": 3.2, "k_mesh": [6, 6, 1], "largest_force_eV_per_angstrom": 0.073, "relaxation_settled": true, "thickest_mixed_layer_angstrom": 0.0, "contact_atoms": 33, "contact_atoms_over_3.6_angstrom_from_the_semiconductors": 24, "structure_from_the_learned_potential": {"lattice_angstrom": [[4.659, 2.69, 0.0], [-4.659, 2.69, 0.0], [-1.565, 0.891, 38.447]], "species": ["Ti", "Ti", "Ti", "C", "C", "C", "Ti", "Ti", "Ti", "Al", "Al", "Al", "N", "N", "N", "Al", "Al", "Al", "N", "N", "N", "Al", "Al", "Al", "N", "N", "N", "Al", "Al", "Al", "N", "N", "N", "Al", "Al", "Al", "N", "N", "N", "Al", "Al", "Al", "N", "N", "N", "Al", "Al", "Al", "N", "N", "N", "Al", "Al", "Al", "N", "N", "N", "Al", "Al", "Al", "N", "N", "N", "Ti", "Ti", "Ti", "C", "C", "C", "Ti", "Ti", "Ti", "C", "C", "C", "Ti", "Ti", "Ti", "Al", "Al", "Al", "Ti", "Ti", "Ti", "C", "C", "C"], "cartesian_positions_angstrom": [[1.557, 2.688, -14.814], [-4.654, 2.688, -14.814], [-1.548, 2.688, -14.814], [1.557, 4.48, -13.561], [-1.549, 4.48, -13.561], [0.004, 1.79, -13.561], [3.109, 3.584, -12.445], [0.003, 3.584, -12.444], [-3.103, 3.584, -12.444], [1.555, 2.69, -10.231], [0.002, 5.38, -10.231], [-1.551, 2.69, -10.231], [0.002, 3.587, -9.661], [1.554, 0.897, -9.661], [3.107, 3.587, -9.661], [0.0, 3.587, -7.735], [-1.553, 0.897, -7.736], [-3.106, 3.587, -7.736], [1.553, 2.69, -7.179], [-4.658, 2.69, -7.179], [-1.553, 2.69, -7.179], [-1.552, 2.69, -5.259], [0.001, -0.001, -5.259], [1.554, 2.69, -5.259], [1.553, 0.896, -4.691], [-1.552, 0.896, -4.691], [0.0, 3.585, -4.691], [1.553, 0.897, -2.781], [-1.553, 0.897, -2.781], [0.0, 3.586, -2.781], [-1.553, 2.69, -2.193], [0.0, 0.0, -2.193], [1.553, 2.69, -2.193], [-1.553, 2.69, -0.294], [0.0, 0.0, -0.294], [1.553, 2.69, -0.294], [1.553, 0.897, 0.294], [-1.553, 0.897, 0.294], [0.0, 3.586, 0.294], [1.553, 0.897, 2.193], [-1.553, 0.897, 2.193], [0.0, 3.586, 2.193], [-1.553, 2.69, 2.781], [0.0, 0.0, 2.781], [1.553, 2.69, 2.781], [-1.552, 2.69, 4.661], [0.001, 0.0, 4.661], [1.554, 2.69, 4.661], [1.553, 0.896, 5.292], [-1.553, 0.896, 5.292], [0.0, 3.586, 5.292], [-0.001, 3.587, 7.159], [-1.554, 0.897, 7.159], [1.552, 0.897, 7.159], [-0.0, 0.0, 7.804], [1.552, 2.69, 7.804], [-1.553, 2.69, 7.804], [0.001, 0.0, 9.652], [1.554, 2.69, 9.652], [-1.552, 2.69, 9.652], [-0.0, 3.586, 10.375], [-1.553, 0.896, 10.375], [1.553, 0.896, 10.375], [-1.556, 4.48, 12.014], [-0.002, 1.79, 12.014], [-3.108, 1.791, 12.014], [1.551, 2.686, 13.068], [-1.554, 2.686, 13.068], [-0.002, 5.375, 13.068], [-0.003, 3.584, 14.344], [3.103, 3.584, 14.345], [1.55, 0.894, 14.345], [-0.002, 1.788, 15.652], [1.55, 4.478, 15.652], [-1.555, 4.478, 15.652], [-1.556, 2.685, 16.698], [-0.003, 5.375, 16.698], [1.55, 2.685, 16.698], [-0.007, 3.582, 18.987], [1.546, 0.892, 18.987], [3.099, 3.582, 18.987], [-1.562, 2.682, 21.272], [-0.008, 5.372, 21.272], [1.544, 2.682, 21.272], [-0.008, 1.785, 22.324], [1.545, 4.475, 22.324], [-1.561, 4.475, 22.324]]}, "structure_relaxed_in_r2scan": {"lattice_angstrom": [[4.659, 2.69, 0.0], [-4.659, 2.69, 0.0], [-1.556, 0.892, 38.616]], "species": ["Ti", "Ti", "Ti", "C", "C", "C", "Ti", "Ti", "Ti", "Al", "Al", "Al", "N", "N", "N", "Al", "Al", "Al", "N", "N", "N", "Al", "Al", "Al", "N", "N", "N", "Al", "Al", "Al", "N", "N", "N", "Al", "Al", "Al", "N", "N", "N", "Al", "Al", "Al", "N", "N", "N", "Al", "Al", "Al", "N", "N", "N", "Al", "Al", "Al", "N", "N", "N", "Al", "Al", "Al", "N", "N", "N", "Ti", "Ti", "Ti", "C", "C", "C", "Ti", "Ti", "Ti", "C", "C", "C", "Ti", "Ti", "Ti", "Al", "Al", "Al", "Ti", "Ti", "Ti", "C", "C", "C"], "cartesian_positions_angstrom": [[1.553, 2.691, -15.028], [-4.659, 2.691, -15.028], [-1.553, 2.691, -15.028], [1.553, 4.483, -13.75], [-1.553, 4.483, -13.75], [0.0, 1.793, -13.75], [3.106, 3.592, -12.672], [0.0, 3.592, -12.672], [-3.106, 3.592, -12.672], [1.553, 2.69, -10.309], [0.0, 5.38, -10.309], [-1.553, 2.69, -10.309], [0.0, 3.586, -9.673], [1.553, 0.897, -9.673], [3.106, 3.586, -9.673], [0.0, 3.586, -7.78], [-1.553, 0.896, -7.78], [-3.106, 3.586, -7.78], [1.553, 2.689, -7.171], [-4.659, 2.69, -7.171], [-1.552, 2.69, -7.171], [-1.553, 2.69, -5.28], [-0.0, 0.0, -5.28], [1.553, 2.69, -5.28], [1.553, 0.896, -4.671], [-1.553, 0.896, -4.671], [0.0, 3.587, -4.671], [1.553, 0.897, -2.781], [-1.553, 0.897, -2.781], [0.0, 3.586, -2.781], [-1.553, 2.69, -2.193], [0.0, 0.0, -2.193], [1.553, 2.69, -2.193], [-1.553, 2.69, -0.294], [0.0, 0.0, -0.294], [1.553, 2.69, -0.294], [1.553, 0.897, 0.294], [-1.553, 0.897, 0.294], [0.0, 3.586, 0.294], [1.553, 0.897, 2.193], [-1.553, 0.897, 2.193], [0.0, 3.586, 2.193], [-1.553, 2.69, 2.781], [0.0, 0.0, 2.781], [1.553, 2.69, 2.781], [-1.554, 2.69, 4.672], [-0.0, -0.0, 4.672], [1.553, 2.69, 4.672], [1.552, 0.897, 5.279], [-1.553, 0.897, 5.279], [-0.0, 3.586, 5.279], [-0.001, 3.587, 7.17], [-1.554, 0.897, 7.17], [1.552, 0.897, 7.17], [-0.001, 0.0, 7.773], [1.552, 2.69, 7.773], [-1.554, 2.69, 7.773], [-0.001, 0.0, 9.661], [1.552, 2.69, 9.661], [-1.554, 2.69, 9.661], [-0.001, 3.587, 10.306], [-1.554, 0.897, 10.306], [1.552, 0.897, 10.307], [-1.555, 4.479, 12.033], [-0.002, 1.789, 12.033], [-3.108, 1.789, 12.033], [1.551, 2.685, 13.054], [-1.555, 2.685, 13.054], [-0.002, 5.375, 13.054], [-0.002, 3.58, 14.321], [3.104, 3.58, 14.321], [1.551, 0.89, 14.321], [-0.002, 1.788, 15.624], [1.551, 4.478, 15.624], [-1.555, 4.478, 15.624], [-1.555, 2.682, 16.667], [-0.002, 5.372, 16.667], [1.55, 2.682, 16.667], [-0.003, 3.575, 18.953], [1.55, 0.885, 18.953], [3.103, 3.575, 18.953], [-1.556, 2.683, 21.232], [-0.003, 5.372, 21.232], [1.55, 2.683, 21.232], [-0.003, 1.79, 22.292], [1.55, 4.479, 22.292], [-1.556, 4.479, 22.292]]}}], "notes_on_the_results": {"notes": ["the search could add or remove atoms at the chemical potentials given, as if from a reservoir, and the interface energy includes what that gained; had the two crystals been their only source, with pure elements left over, the same cells would give 1.58 J/m², or less if those elements reacted in turn"]}, "run_times": ["structure search with the learned potential PET-MAD, 2 runs (87 to 245 atoms): 726 to 1,361 s each on 16 vCPUs (AMD EPYC).", "r²SCAN relaxation in our DFT code (87 atoms): 146 s on 16 vCPUs (Intel Xeon).", "r²SCAN single point in our DFT code (87 atoms): 288 s on 16 vCPUs (Intel Xeon)."]}